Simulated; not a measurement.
{"formula": "C11H13N5O6", "space_group": "P-1", "property": "orbital make-up of the electronic states", "method": {"name": "r²SCAN+rVV10, with Löwdin's projections of the states", "program": "our DFT code", "known_error": "In our tests on 61 crystals, our DFT code and VASP agreed within 0.05 eV on a centre and 1 point on a share nine times in ten, but another choice of orbitals often changes a share by 10 to 60% of itself, and typically moves a centre by 0.1 eV, or by 0.3 for an early metal's d and 0.7 for a metal's p."}, "notes": ["Our DFT code projects the states on free atoms' orbitals, made orthogonal by Löwdin's method, and our own script averages over energy, so counts and shares are approximate.", "A shell's centre is the mean energy of the middle 80% of its filled states, over all its element's atoms, and its marks are the means around their 10% and 90% points. Its count includes its share of the bonds, so a formally empty shell has one too.", "Energies are from the valence-band top, and states are counted down to −12 eV. A shell may have gaps between its marks, so its centre is a mean and needn't be a level. Weight in a distant band can pull a mark far out, and the centre too.", "The shares of the highest filled and the lowest empty state are means over any states that are degenerate with them. Those within 0.3 eV can differ, since a flatter band nearby can outweigh that state.", "The rest of the states lies in shells that aren't named, such as most elements' outer s, or in no orbital, as between the atoms.", "The remaining notes are on the crystal's structure and ground state.", "In a crystal of molecules, the gap in r²SCAN+rVV10 was typically 35 to 45% narrower than by G₀W₀ in our tests."], "caution": "Some of these results are doubtful; see the notes after them.", "structure": {"cell": {"a": 5.507, "b": 6.65, "c": 19.786, "alpha": 85.15, "beta": 97.4, "gamma": 113.87}, "sites": [["C", "2i", 0.0375, 0.3915, 0.182], ["C", "2i", 0.1263, 0.3752, 0.0698], ["C", "2i", 0.0329, 0.9809, 0.6904], ["C", "2i", 0.141, 0.9593, 0.3545], ["C", "2i", 0.124, 0.8282, 0.6703], ["C", "2i", 0.1339, 0.1964, 0.4372], ["C", "2i", 0.1328, 0.7727, 0.9465], ["C", "2i", 0.2278, 0.049, 0.4192], ["C", "2i", 0.223, 0.7584, 0.831], ["C", "2i", 0.3083, 0.8388, 0.8968], ["C", "2i", 0.409, 0.8402, 0.7757], ["H", "2i", 0.1074, 0.6342, 0.5938], ["H", "2i", 0.1226, 0.4647, 0.231], ["H", "2i", 0.1027, 0.0537, 0.7398], ["H", "2i", 0.2122, 0.8404, 0.3404], ["H", "2i", 0.2765, 0.4335, 0.0346], ["H", "2i", 0.1892, 0.2753, 0.4858], ["H", "2i", 0.1901, 0.8357, 0.9974], ["H", "2i", 0.3527, 0.6452, 0.6911], ["H", "2i", 0.4004, 0.5656, 0.1448], ["H", "2i", 0.3638, 0.002, 0.4545], ["H", "2i", 0.4189, 0.202, 0.2102], ["H", "2i", 0.4896, 1.0205, 0.7736], ["H", "2i", 0.4875, 0.0437, 0.0922], ["O", "2i", 0.0862, 0.8746, 0.1314], ["O", "2i", 0.2933, 0.2794, 0.826], ["O", "2i", 0.2761, 0.3005, 0.9341], ["O", "2i", 0.2435, 0.4548, 0.5777], ["O", "2i", 0.4982, 0.5345, 0.3281], ["O", "2i", 0.5071, 0.7289, 0.4119], ["N", "2i", 0.0373, 0.7468, 0.6072], ["N", "2i", 0.2016, 0.4532, 0.1326], ["N", "2i", 0.1582, 0.2344, 0.8769], ["N", "2i", 0.2892, 0.7536, 0.7098], ["N", "2i", 0.4142, 0.3963, 0.6125]], "relaxed_in": "r²SCAN+rVV10", "starting_structure": "a measured one from the Crystallography Open Database"}, "values": {"filled_shells": {"C 2p": {"electrons_per_atom": 2.7, "centre_eV": -5.4, "lower_mark_eV": -9.7, "upper_mark_eV": -1.9}, "H 1s": {"electrons_per_atom": 0.6, "centre_eV": -6.5, "lower_mark_eV": -10.5, "upper_mark_eV": -3.7}, "O 2p": {"electrons_per_atom": 4.5, "centre_eV": -3.32, "lower_mark_eV": -8.5, "upper_mark_eV": -0.7}, "N 2p": {"electrons_per_atom": 2.8, "centre_eV": -6.86, "lower_mark_eV": -10.4, "upper_mark_eV": -1.9}}, "shares_within_0.3_eV_of_the_valence_band_top_percent": {"O 2p": 47, "C 2p": 29, "N 2p": 22, "H 1s": 1, "the rest": 1}, "shares_within_0.3_eV_of_the_conduction_band_bottom_percent": {"C 2p": 71, "N 2p": 23, "O 2p": 2, "H 1s": 1, "the rest": 4}, "shares_of_the_highest_filled_state_percent": {"C 2p": 54, "N 2p": 37, "O 2p": 6, "H 1s": 1, "the rest": 2}, "shares_of_the_lowest_empty_state_percent": {"C 2p": 70, "N 2p": 23, "O 2p": 2, "H 1s": 1, "the rest": 4}}, "ground_state": {"method": "r²SCAN+rVV10", "program": "our DFT code", "energy_above_hull_meV_per_atom": 411, "magnetic_order": "none"}, "notes_on_the_results": {"notes": ["What a shell has below the lowest energy that is counted, as in the 2s bands of N, O and F, is left out, so its count can be short. That limit may run through a band here, so the marks and centres of H 1s and N 2p may depend on it.", "The remaining notes are on the crystal's structure and ground state.", "The crystal's relaxation moved far from the starting structure.", "Its volume ends 6% smaller and its cell's b ends 7% shorter than in the measured structure from which it began. The calculation leaves out thermal and zero-point expansion."]}, "run_times": {"this_property": ["Our DFT code, r²SCAN+rVV10 single point with density of states (70 atoms, 60 k-points, 297-point k-mesh for the density of states): 1.9 min on 16 vCPUs (AMD EPYC)."]}}